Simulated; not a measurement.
{"formula": "Cs2RbCrH6", "space_group": "Fm-3m", "property": "Bader charges", "method": {"name": "r²SCAN, with Bader's analysis of the density", "program": "our DFT code", "known_error": "In our tests on over 100 crystals, our DFT code's and VASP's mean charges of an element differed by 0.01 e in the median, and by about 0.3 e at most, in perchlorates, where our DFT code's match a calculation with all the electrons."}, "notes": ["A Bader charge is not an oxidation state: in a salt it's usually smaller, and in an alloy it also counts how the atoms share the space.", "Our own script averages the atoms' charges, and gives any maximum of the density on a bond between two like atoms of a non-metal or metalloid to those atoms.", "The remaining notes are on the crystal's structure and ground state.", "r²SCAN can choose the wrong magnetic order, or give one to a crystal that really has none."], "caution": "The crystal's structure or ground state is in some doubt; see the notes after the results.", "structure": {"cell": {"a": 9.056}, "sites": [["Cs", "8c", 0.25, 0.25, 0.25], ["Rb", "4a", 0, 0, 0], ["Cr", "4b", 0.5, 0.5, 0.5], ["H", "24e", 0.3059, 0, 0]], "relaxed_in": "r²SCAN", "starting_structure": "a calculated one from the Alexandria database"}, "values": {"mean_charges_e": {"Cs": 0.79, "Rb": 0.79, "Cr": 1.28, "H": -0.61}, "mean_basin_volumes_Å3": {"Cs": 36.9, "Rb": 27.0, "Cr": 11.5, "H": 12.2}}, "ground_state": {"method": "r²SCAN", "program": "our DFT code", "energy_above_hull_meV_per_atom": 0, "magnetic_order": "antiferromagnetic"}, "notes_on_the_results": {"notes": ["The remaining notes are on the crystal's structure and ground state.", "Without a U, the gap in r²SCAN of a compound with moments on an open d shell can be several times too narrow."]}, "run_times": {"this_property": ["Our DFT code, r²SCAN single point with Bader charges (20 atoms, 108 k-points, spin-polarised): 6 s on 16 vCPUs (AMD EPYC)."]}}